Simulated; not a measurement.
{"formula": "MgZnSe2", "space_group": "I-42d", "property": "surface energy and band edges", "of": {"face": "(1 1 0)", "termination": "MgZnSe2, with MgZnSe2 at 2.05 Å beneath it as cut"}, "method": {"name": "r²SCAN+rVV10 on a slab, with HSE06 for the band edges that are marked so", "program": "dft", "known_error": "In our tests on ten faces, ionisation energies were on average 0.4 eV off in HSE06 and 0.8 in r²SCAN, and up to 1.1 and 1.7 too low (MgO), and seven faces' affinities 0.3 and 0.4 eV off on average, and up to 0.9 and 1.2; the surface energy is untested."}, "notes": ["The cut breaks 4.2 Mg–Se (2.56 Å) and 4.2 Zn–Se (2.45 Å) bonds per nm², for the two new faces together.", "The slab is bare and stoichiometric. A learned potential (PET-OMat) chose its cut and starting positions, from which r²SCAN+rVV10 relaxed it, with its middle held. A reconstruction may have been missed.", "The remaining notes are on the crystal's structure and ground state.", "The gap in r²SCAN+rVV10 is typically 20 to 30% too narrow, by our tests."], "values": {"surface_energy_J_per_m2": 0.59, "ionisation_energy_eV": 6.26, "electron_affinity_eV": 3.68, "ionisation_energy_hse06_eV": 6.59, "electron_affinity_hse06_eV": 3.52, "gap_at_face_eV": 2.58, "tensile_surface_stress_averaged_over_directions_N_per_m": 0.2, "outer_atoms_move_out_from_slab_middle_A": {"Se": 0.16, "Mg": -0.4, "Zn": -0.48}}, "structure": {"cell": {"a": 5.8, "c": 11.514}, "sites": [["Mg", "4a", 0, 0, 0], ["Zn", "4b", 0, 0, 0.5], ["Se", "8d", 0.2657, 0.25, 0.125]], "relaxed_in": "r²SCAN+rVV10", "starting_structure": "a calculated one from the Alexandria database", "slab": {"atoms": 40, "thickness_A": 20.5, "surface_cell": {"a": 7.07, "b": 7.07, "gamma": 109.1}}}, "ground_state": {"method": "r²SCAN+rVV10", "program": "dft", "energy_above_hull_meV_per_atom": 25, "magnetic_order": "none"}, "run_times": {"this_property": ["The learned potential PET-OMat, first guess at the structure, which DFT may not use (8 atoms): 11 s on 4 vCPUs (AMD EPYC).", "The learned potential PET-OMat, screening and relaxations of candidate slabs, 3 runs (at most 128 atoms): from 26 s (1 face) to 4.8 min (13 faces) on 16 vCPUs, summing to 7.1 min.", "r²SCAN+rVV10 relaxation in a fixed cell, 8 runs (cell with vacuum): from 22 s (24 atoms, 9 k-points, 3 steps) to 2.2 min (64 atoms, 6 k-points, 9 steps) on 16 vCPUs (AMD EPYC), summing to 9.1 min.", "r²SCAN+rVV10 single point, 5 runs: from 7 s (8 atoms, 54 k-points) to 55 s (24 atoms, 9 k-points, cell with vacuum) on 4 vCPUs (AMD EPYC), summing to 2.0 min.", "r²SCAN+rVV10 single point, 10 runs (cell with vacuum): from 18 s (40 atoms, 3 k-points) to 67 s (64 atoms, 8 k-points) on 16 vCPUs (AMD EPYC), summing to 7.0 min.", "r²SCAN+rVV10 single point with band energies, 4 runs (cell with vacuum): from 64 s (40 atoms, 9 k-points, bands at 20 k-points) to 3.4 min (64 atoms, 8 k-points, bands at 18 k-points) on 16 vCPUs (AMD EPYC), summing to 9.7 min.", "r²SCAN+rVV10 single point with band energies, 2 runs (8 atoms, bands at 1 k-point): 8 s (75 k-points) and 9 s (32 k-points) on 4 vCPUs (AMD EPYC).", "HSE06 single point (8 atoms, 75 k-points): 13 s on 16 vCPUs (AMD EPYC).", "HSE06 single point, 4 runs (cell with vacuum): from 4.3 min (24 atoms, 4 k-points) to 92 min (48 atoms, 3 k-points) on 16 vCPUs (AMD EPYC), summing to 3.5 h.", "Together these used 65 vCPU-hours.", "These runs were for 4 cuts of its faces together."]}}